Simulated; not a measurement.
{"formula": "Ag3BiSe4", "space_group": "C2/m", "property": "lattice thermal conductivity", "of": {"temperature_K": 300}, "method": {"name": "the phonons' Boltzmann equation by relaxation times, with three-phonon and isotope scattering but none by electrons, and wave-like tunnelling between branches, on forces from r²SCAN", "program": "The DFT code and phono3py 4.13, with our own scripts for the force constants", "known_error": "In our tests near 300 K, some in PBEsol, crystals that were too anharmonic for this method or had imaginary modes came out at 0.3 to 4 times the measured value."}, "notes": ["The crystal is taken as perfectly ordered, and any mixing of its elements on one kind of site, as in a solid solution, would usually lower the conductivity, and greatly if their masses differ widely.", "In r²SCAN the crystal has no gap, or one of under 0.1 eV. Heat that electrons carry, which is most of a good metal's, is left out, and so is their scattering of phonons. In our test, InAs, InSb and black phosphorus, whose calculated gaps are under 0.1 eV, came within 13% of their measured conductivities. Cu, TiC and θ-TaN came within 15% of the lattice's part in published calculations that have that scattering, but W was 4 times as high. Al was about 2 to 3.5 times as high as published even without it. TiN, HfN, TaC and NbC, which were checked for their high values, were 4 to 9 times as high as published lattice parts.", "An element's sites are numbered in the order in which the structure lists them.", "The supercells' electrons are smeared by 0.2 eV, which weakens any anomaly that comes from the Fermi surface.", "Wavevectors q are in the reciprocal axes of the conventional cell.", "The vibrations are calculated without spin–orbit coupling, which can shift them with such heavy atoms."], "caution": "Some of these results are doubtful; see the notes after them.", "structure": {"cell": {"a": 11.032, "b": 8.069, "c": 4.183, "beta": 90.65}, "sites": [["Ag", "2a", 0, 0, 0], ["Ag", "4f", 0.25, 0.25, 0.5], ["Bi", "2b", 0, 0.5, 0], ["Se", "4h", 0, 0.2435, 0.5], ["Se", "4i", 0.24, 0, 0.8864]], "relaxed_in": "r²SCAN", "starting_structure": "a calculated one from the Alexandria database"}, "values": {"conductivity_W_per_m_K": null}, "ground_state": {"method": "r²SCAN", "program": "dft", "energy_above_hull_meV_per_atom": 28, "magnetic_order": "none"}, "notes_on_the_results": {"notes": ["The conductivity isn't settled, since the fitted force constants give imaginary phonons, among them a long sound wave of 9i cm⁻¹ at q = (0, 0, 1/11) (in the Brillouin zone of C2/m), moving the atoms mostly along b, with 48% of its kinetic energy on Se (27% on Se1 and 21% on Se2), 34% on Ag (28% on Ag2) and 17% on Bi, which may be the fit's error or a real instability.", "With the imaginary modes simply left out, phono3py gives 1.00 W/(m K) at 300 K, as a mean over directions, with principal values from 0.83 to 1.3. That is by relaxation times and tunnelling, and without four-phonon scattering. It may be far off, and counts as no value. In our test in DFT, five real crystals with modes of up to 110i cm⁻¹ came out at 0.3 to 1.9 times their measured conductivities.", "Its harmonic spectrum, by frozen waves, leaves it unsettled whether any mode is imaginary. The lowest came out at 20i cm⁻¹ at q = (0, 0, 1/8)."]}, "run_times": {"this_property": ["Drawing of randomly displaced supercells: 1 s on 4 vCPUs (Intel Xeon).", "r²SCAN single point, 182 runs: from 15 s (24 atoms, 3×3×3 k-mesh) to 72 s (40 atoms, 50 k-points) on 16 vCPUs, summing to 99 min.", "phono3py, harmonic phonons, after a fit of force constants to given forces (8 atoms, 1,350 q-points): 39 s on 16 vCPUs (Intel Xeon).", "phono3py, phonon Boltzmann transport by relaxation times with three-phonon scattering, after a fit of force constants to given forces (8 atoms, 1,350 q-points): 3.2 min on 16 vCPUs (Intel Xeon).", "Together these used 27 vCPU-hours."]}}